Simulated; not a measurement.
{"formula": "MgSnP2", "space_group": "I-42d", "property": "point defect", "of": {"defect": "C on P's site"}, "method": {"name": "r²SCAN supercell at one k-point, searched from several starting structures in PBEsol, corrected for its size, and set against HSE06's band edges", "program": "VASP 6.6.1, with our DFT code for the band edges and the permittivity, and pydefect 0.10.1 for the correction", "known_error": "Twenty-four acceptors' levels were 0.26 eV from measured ones on average, and mostly too deep, and localised holes were up to 0.8 eV too deep; formation energies were 0.5 eV off for Schottky and Frenkel pairs, nearly all in halides, and a like calculation of neutral oxygen vacancies was 0.8 eV off."}, "notes": ["Charges from +3 to −1 were calculated, in a supercell of 48 atoms whose images lie 11.0 Å apart. There, at one mean-value k-point, away from Γ, VASP relaxed 18 defect structures with PBEsol, and then, with r²SCAN, the best at each charge that the defect held. A relaxation stops, often at its first step in the second functional, once it is predicted to gain under 4 meV more in the first or 8 meV in the second, and that gain is counted. One that runs out of steps may have up to 50 meV left. The size correction (after Kumagai and Oba) uses a static permittivity of 10.4 to 11.1 by axis.", "Only the nearest neighbours are listed, so longer bonds may be left out.", "The remaining notes are on the crystal's structure and ground state.", "The gap in r²SCAN is typically 20 to 30% too narrow, by our tests."], "caution": "Some of these results are doubtful; see the notes after them.", "structure": {"cell": {"a": 5.901, "c": 11.496}, "sites": [["Mg", "4a", 0, 0, 0], ["Sn", "4b", 0, 0, 0.5], ["P", "8d", 0.2537, 0.25, 0.125]], "relaxed_in": "r²SCAN", "starting_structure": "a calculated one from the Materials Project"}, "values": {"host_band_gap_eV": 2.09, "stable_charges": [0, -1], "further_charges_may_be_stable": true, "transition_levels": [{"charges": "0/-1", "above_valence_band_eV": 0.34, "below_conduction_band_eV": 1.76}], "formation_energy_with_fermi_level_at_valence_band_top_eV": {"+2": 3.96, "0": 3.46, "-1": 3.8}, "formation_energy_with_fermi_level_in_mid_gap_eV": 2.75, "growth_for_these_energies": {"favours_the_defect": "most", "chemical_potentials_from_elements_at_0_K_eV": {"C": 0.0, "P": -0.22}, "in_equilibrium_with": ["elemental C", "elemental Sn", "solid Mg₃P₂ from the Materials Project"]}, "unpaired_electrons": {"0": 1, "-1": 0}}, "ground_state": {"method": "r²SCAN", "program": "our DFT code", "energy_above_hull_meV_per_atom": 0, "magnetic_order": "none"}, "notes_on_the_results": {"notes": ["Aligned by the mean electrostatic potential, HSE06's valence-band top lies 0.27 eV below r²SCAN's, and its conduction-band bottom 0.06 eV above r²SCAN's, whose gap is 1.76 eV with the supercell's settings. These values leave out spin–orbit coupling, which hardly changes the ground state's gap. Unless it is said below, a deep level stays put while those edges move, so its depth changes by that edge's shift.", "At the level (0/−1) the hole is localised on a single C (one with 2 Mg and 2 Sn neighbours), though it is at the point of spreading. Its energy is taken from the orbital that it empties, in the distorted cell with that orbital filled, since r²SCAN would spread it out, and moves with the valence-band top from r²SCAN to HSE06. In our tests holes that spread this far over their neighbours came out 0.2 to 0.3 eV too deep in a cell of the usual size. So this acceptor may really be shallow. It isn't known whether the defect can turn positive, since no starting structure put a second hole into the first one's distortion.", "At a charge of −1, it has 2 Sn at 2.16 Å and 2 Mg at 2.19 Å, where P had 2 Sn at 2.52 Å and 2 Mg at 2.55 Å. At a charge of 0 the defect has the localised hole. 40% of its orbital is on one C, with 8% on one P nearby. The C's 2 bonds to Sn, of 2.16 Å, lengthen by 0.04 Å, and its 2 bonds to Mg, of 2.19 Å, lengthen by between 0.08 and 0.18 Å.", "The following capture's numbers are only for information, and aren't settled, since the carrier is loosely trapped, and in GaN such a one's emission came out 0.8 eV too low. At a charge of 0 the defect can capture an electron from the conduction-band bottom, which frees 1.76 eV. The atoms then move, by 1.6 amu^½ Å in mass-weighted distance, and give 0.24 eV to phonons, so the emission peaks at 1.52 eV. Of that relaxation, 0.06 eV is the correction for the cell's size, mostly for the ions' polarisation beyond it. The motion and its forces are only those within the cell. By the forces that set off that motion, the phonons' mean energy is 36 meV, and so the Huang–Rhys factor is 6.5. That makes the band 0.22 eV wide at half its height in the cold, and 0.28 eV at 300 K. The two states' parabolas cross 2.5 eV up, which is the classical barrier to capture without light. Any error in HSE06's gap passes into these energies."]}, "run_times": {"this_property": ["Our DFT code, r²SCAN single point (8 atoms, 75 k-points): 9 s on 4 vCPUs (Intel Xeon Platinum 8488C).", "Our DFT code, HSE06 single point with band energies (8 atoms, 75 k-points, bands at 3 k-points): 26 s on 16 vCPUs (AMD EPYC).", "Our DFT code, r²SCAN single point with band energies (8 atoms, 5×5×5 k-mesh, bands at 4 k-points): 4 s on 4 vCPUs (AMD EPYC 9R45).", "Our DFT code, r²SCAN DFPT Γ-point phonons, permittivity and Born charges with their ground state (8 atoms, 75 k-points, 7×7×7 k-mesh for the density and further k-points of its own for the field's response): 73 s on 4 vCPUs (Intel Xeon 6975P-C).", "pydefect, finite-size charge corrections, 24 runs: 2 to 3 s each on 4 vCPUs, summing to 55 s.", "Its runs, timed or not, include those on the perfect crystal, and any on an element, but not those behind its hull of competing phases."]}}